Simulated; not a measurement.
{"formula": "MoSi", "space_group": "Pnma", "property": "optical response and colour of a metal", "method": {"name": "r²SCAN", "program": "dft", "known_error": "In our tests on 21 metals, its reflectance near 633 nm missed the measured one by 4 percentage points in the median, but by 19 to 28 in copper, TiN and AuAl₂, and in an earlier test by 38 in VN."}, "notes": ["The spectrum is that of independent particles, without local fields or spin–orbit coupling. The free electrons' damping isn't calculated, but taken as 0.1 eV. The transitions between bands are smeared by 0.1 eV, and their lifetimes, which would smooth peaks and dips, are left out.", "A reflectance is a flat surface's at normal incidence, and the colour is that of its mirror reflection in daylight. They and ε are means over polarisations. The film is free-standing and has that mean ε, and the sunlight is AM1.5G. The sphere is far smaller than the wavelength, and a value for a range is a mean over photon energy. The dip is the lowest clear local minimum from 390 to 750 nm, and its place is only rough.", "The lowest plasmon is taken as the first energy at which ε₁ rises through zero with an ε₂ under 2, or under 5 if that zero is sharp. The strongest peak of energy loss can lie far higher. Over 8 eV ε₁ often grazes zero, so the plasmon can be many eV wide, and another zero could have counted. Its energy hasn't been tested against measurement."], "caution": "The crystal's structure or ground state is in some doubt; see the notes after the results.", "structure": {"cell": {"a": 5.732, "b": 4.14, "c": 4.716}, "sites": [["Mo", "4c", 0.1788, 0.25, 0.1496], ["Si", "4c", 0.0485, 0.25, 0.6583]], "relaxed_in": "r²SCAN", "starting_structure": "a calculated one from the Alexandria database"}, "values": {"unscreened_plasma_energy_of_free_electrons_eV": 1.55, "least_unscreened_plasma_energy_over_polarisations_eV": 1.11, "polarisation_of_plasmon_and_onset": "along b", "lowest_plasmon_eV": 22.18, "interband_onset_eV": null, "reflectance_percent": {"450 nm": 45, "550 nm": 49, "633 nm": 54, "650 nm": 55}, "permittivity_at_633_nm": {"ε1": 4.6, "ε2": 24}, "dip_in_reflectance": {"wavelength_nm": 440, "reflectance_percent": 45}, "interband_ε2": {"0.5 eV": 9.8, "0.75 eV": 27, "1 eV": 39, "1.25 eV": 38, "1.5 eV": 32, "2 eV": 23, "3 eV": 17, "5 eV": 12}, "colour_CIELAB": {"L*": 76, "a*": 3, "b*": 5, "C*": 6}, "sunlight_absorbed_by_an_opaque_piece_percent": 46, "daylight_through_a_10_nm_film_percent": 24, "width_of_hyperbolic_range_eV": 0.0, "absorption_of_a_small_sphere_in_water_um2_per_um3": {"400 to 700 nm": 10, "700 to 1350 nm": 3.0}, "mean_interband_ε2_from_800_to_2500_nm": 31}, "ground_state": {"method": "r²SCAN", "program": "dft", "energy_above_hull_meV_per_atom": 86, "magnetic_order": "none"}, "notes_on_the_results": {"notes": ["The free electrons' plasma energy is 1.55 eV (1.1 along a, 1.8 along b and 1.6 along c). The plasmon is given for light polarised along b, where the crystal conducts best. That polarisation's ε₁ first rises through zero at 0.27 eV, but with an ε₂ of 24 that is too damped to count as a plasmon. The lowest zero that is sharp, or has little loss, is the plasmon at 22.18 eV.", "Up to 8 eV, the mean ε₂ of the transitions between bands has local peaks of 38 at 1.1 eV and 21 at 3.4 eV. For light polarised along b, the ε₂ of the transitions between bands is already over 1 at 0.3 eV, the lowest energy that is looked at, so no onset is given. A clear window, in which it stays under 1 just above the plasmon, is looked for only where the plasmon lies under 5 eV.", "At 633 nm, by axis, ε is −4.2 + 26i along a, 7.5 + 18i along b and 11 + 28i along c. Depending on the polarisation, it reflects 61% along a, 47% along b and 55% along c, a contrast of 14 points.", "The absorption of a small sphere of it in water has no strong, clear peak between 0.5 and 5 eV, but rises to 39 μm² per μm³ by 5 eV. The sphere's plasmon needs ε₁ near −3.5 and a small ε₂.", "From 6.05 eV to 7.78 eV, ε₁ is negative for one polarisation and positive for another, and that is the widest of several such stretches. But to count as hyperbolic it has to be larger in size than ε₂ in both, and no such range is 0.05 eV wide. Within that stretch it comes nearest at 6.48 eV, where ε is 2.6 + 8.8i along a, −2.5 + 12i along b and −0.52 + 13i along c.", "The remaining notes are on the crystal's structure and ground state.", "Another structure of this formula, one from Alexandria in space group P4/nmm, lies 29 meV per atom below the crystal."]}, "run_times": {"this_property": ["r²SCAN single point with independent-particle optics (8 atoms, 560 k-points, 280-point k-mesh for the optics, 93 bands, k·p interpolation between the k-points): 56 s on 4 vCPUs (AMD EPYC)."]}}